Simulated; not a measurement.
{"formula": "LiTlCdSe3", "space_group": "Cm", "property": "relaxed structure and formation energy", "method": {"name": "r²SCAN+rVV10", "program": "dft"}, "notes": ["A learned potential took the relaxation's first steps, and DFT finished it. No distortion of lower symmetry was looked for, except any that an order of spins or orbitals brings, so the crystal may be unstable against one.", "The values with spin–orbit coupling rest on a further run, with no atom moved. All the others leave it out.", "The hull is built from a list of measured and predicted phases of these elements, in the same method. Most of those were relaxed by a learned potential and then loosely by DFT, which in a few left the potential's cell as it was.", "Without spin–orbit coupling, which lowers free atoms of Tl, Pb, Bi and Po, the cohesive energy is too high.", "A label such as Se1 counts that element's sites, in the structure's order.", "The formation energy is relative to bcc Li, hcp Tl, hcp Cd and trigonal Se.", "Our list of phases has no other structure of this formula, so none was compared.", "Without spin–orbit coupling, a narrow gap in r²SCAN+rVV10 of a compound of Sb, Te, Hg or Tl can be too wide as well as too narrow.", "With spin–orbit coupling a gap in r²SCAN+rVV10 is usually too narrow, so it needn't be nearer the real one than the gap without."], "values": {"formation_energy_eV_per_atom": -0.716, "energy_above_hull_meV_per_atom": 5, "cohesive_energy_eV_per_atom": 2.95, "band_gap_eV": 0.94, "gap_is_direct": true, "least_direct_gap_eV": 0.94, "density_g_per_cm3": 5.69, "volume_Å3_per_atom": 27.25, "magnetic_order": "none", "formation_energy_with_spin_orbit_eV_per_atom": -0.712, "band_gap_with_spin_orbit_eV": 0.84, "least_direct_gap_with_spin_orbit_eV": 0.84, "dimensions_of_bonding": 3, "is_polar": true, "nearest_neighbours_Å": {"Li–Se": 2.48, "Cd–Se": 2.61, "Tl–Se": 2.61}, "neighbours": {"Li": "4 Se (2 at 2.48, 1 at 2.53 and 1 at 2.56 Å) [LiSe₄ tetrahedron, angles 107 to 119°]", "Tl": "4 Se (1 at 2.61, 1 at 2.65 and 2 at 2.71 Å) [TlSe₄ tetrahedron, angles 104 to 113°]", "Cd": "4 Se (1 at 2.61, 2 at 2.65 and 1 at 2.67 Å) [CdSe₄ tetrahedron]", "Se1": "1 Li at 2.53 Å, 2 Cd at 2.65 Å and 1 Tl at 2.65 Å", "Se2": "2 Li at 2.48 Å, 1 Tl at 2.61 Å and 1 Cd at 2.61 Å", "Se3": "1 Li at 2.56 Å, 1 Cd at 2.67 Å and 2 Tl at 2.71 Å"}, "lowest_mixture_of_other_formulas": [{"formula": "CdSe", "space_group": "P6_3mc", "share_of_atoms": 0.333, "formation_energy_eV_per_atom": -0.726, "structure_is_from": "the Materials Project"}, {"formula": "TlSe", "space_group": "I4/mcm", "share_of_atoms": 0.333, "formation_energy_eV_per_atom": -0.371, "structure_is_from": "the Materials Project"}, {"formula": "Li2Se", "space_group": "Fm-3m", "share_of_atoms": 0.25, "formation_energy_eV_per_atom": -1.42, "structure_is_from": "the Materials Project"}, {"formula": "Se", "share_of_atoms": 0.083}], "energy_above_that_mixture_meV_per_atom": 5}, "structure": {"cell": {"a": 14.129, "b": 4.281, "c": 5.962, "beta": 114.91}, "sites": [["Li", "2a", 0, 0, 0], ["Tl", "2a", 0.3367, 0, 0.3673], ["Cd", "2a", 0.6609, 0, 0.6781], ["Se", "2a", 0.1579, 0, 0.4131], ["Se", "2a", 0.5009, 0, 0.79], ["Se", "2a", 0.8383, 0, 0.0902]], "relaxed_in": "r²SCAN+rVV10", "before_relaxation": {"source": "a calculated one, made by putting other elements into a structure from the Materials Project or the Crystallography Open Database and relaxing it with the learned potential PET-OMat", "space_group": "Cm", "cell": {"a": 14.37, "b": 4.334, "c": 6.137, "beta": 115.28}, "sites": [["Li", "2a", 0, 0, 0], ["Tl", "2a", 0.3361, 0, 0.3687], ["Cd", "2a", 0.6609, 0, 0.68], ["Se", "2a", 0.1579, 0, 0.416], ["Se", "2a", 0.5011, 0, 0.7878], ["Se", "2a", 0.8378, 0, 0.093]]}}, "notes_on_the_results": {"notes": ["Through its 4 Se, Li shares corners with 2 Li (Li–Se–Li 119°), 5 Tl and 5 Cd. Through its 4 Se, Tl shares corners with 5 Li, 2 Tl (Tl–Se–Tl 104°) and 5 Cd. Through its 4 Se, Cd shares corners with 5 Li, 5 Tl and 2 Cd (Cd–Se–Cd 108°).", "No moments survive from a start with parallel spins.", "The band gap is direct, at Γ."], "on_the_method": {"known_error": "On compounds with a large volume per atom in our tests, it missed measured formation enthalpies by 0.06 eV per atom and volumes by 1.7% on average. Its competing phases and elements may have used any of our builds. Put on one zero, their energies agreed within 0.13 meV per atom in nine of ten, but about one magnetic run in fifty ended in another state."}}, "run_times": {"relaxation_and_ground_state": ["r²SCAN+rVV10 single point, 4 runs (6 atoms): from 8 s (72 k-points) to 29 s (288 k-points) on 4 vCPUs, summing to 68 s.", "r²SCAN+rVV10 relaxation (6 atoms, 120 k-points, 5 steps): 25 s on 4 vCPUs (Intel Xeon 6975P-C).", "r²SCAN+rVV10 single point with band energies, 2 runs (6 atoms, 144 k-points): 15 s (bands at 5 k-points) and 26 s (bands at 204 k-points) on 4 vCPUs.", "r²SCAN+rVV10+SOC single point with band energies (6 atoms, 72 k-points, bands at 11 k-points): 27 s on 4 vCPUs (Intel Xeon Platinum 8488C).", "r²SCAN+rVV10+SOC single point with band energies (6 atoms, 72 k-points, with a search for the band edges over many further k-points): 11 s on 16 vCPUs (AMD EPYC).", "Together these used 14 vCPU-minutes."]}}